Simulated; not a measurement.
{"formula": "Sr2SnMoO6", "space_group": "P2_1/c", "property": "core-level binding energy in X-ray photoemission", "of": {"line": "Sn 3d5/2"}, "method": {"name": "HSE06 without the valence electrons' spin–orbit coupling, with a core electron taken out of one atom in a supercell of 80 atoms, and the valence electrons relaxed (ΔSCF)", "program": "dft", "known_error": "In our tests without moments, this calculation in HSE06 put 15 measured lines of elements past Ti too low by 0.4 to 2.8 eV, so only differences between one element's crystals should be set against measurements."}, "notes": ["The spins were started in the crystal's ferromagnetic order.", "Counted from the valence band's top, an energy tells as much of that top as of the atom's charge, and a spectrum that is counted from the Fermi level would lie higher.", "The energies are the calculation's own, with no measured line to set their scale. In the supercell, the DFT code's search for a lower state of the electrons was off. Satellites, vibrations and surfaces are left out.", "The remaining notes are on the crystal's structure and ground state.", "r²SCAN can choose the wrong magnetic order, or give one to a crystal that really has none."], "caution": "Some of these results are doubtful; see the notes after them.", "values": {"binding_energy_from_the_valence_band_top_eV": null, "counted_from": "the valence band's top"}, "structure": {"cell": {"a": 5.68, "b": 5.662, "c": 9.911, "beta": 124.86}, "sites": [["Sr", "4e", 0.2544, 0.0223, 0.7501], ["Sn", "2a", 0, 0, 0], ["Mo", "2d", 0.5, 0, 0.5], ["O", "4e", 0.1793, 0.0136, 0.2466], ["O", "4e", 0.2651, 0.7207, 0.037], ["O", "4e", 0.3166, 0.2264, 0.0352]], "relaxed_in": "r²SCAN", "starting_structure": "a calculated one from the Alexandria database"}, "ground_state": {"method": "r²SCAN", "program": "dft", "energy_above_hull_meV_per_atom": 83, "magnetic_order": "ferromagnetic", "kind_of_order_is_decided_in_this_method": false}, "notes_on_the_results": {"notes": ["The hole leaves the supercell charged, and the permittivity with which that is corrected for couldn't be calculated. So the energies are too low, by up to about 1.5 eV in a supercell of the usual size, and aren't counted as this crystal's values. The range over the sites needs no such correction.", "These are the figures that aren't counted. Sn 483.13 eV. The same calculation in plain r²SCAN gives 486.30 eV. Part of that difference is the core's own, and alike in all of the element's crystals.", "The remaining notes are on the crystal's structure and ground state.", "The magnetic order is undecided, since the lowest states are too close to rank with confidence.", "The gap depends on the order: in r²SCAN and on the same k-points, another state, with opposed spins and no net moment, has a gap of 0.39 eV.", "Without a U, the gap in r²SCAN of a compound with moments on an open d shell can be several times too narrow."]}, "run_times": {"this_property": ["HSE06 single point (20 atoms, 32 k-points, spin-polarised): 56 s on 16 vCPUs (AMD EPYC).", "HSE06 ΔSCF core-level binding energy from a ground state and a core-hole run (80 atoms, 2×2×2 k-mesh, spin-polarised): 71 min on 32 vCPUs (Intel Xeon).", "r²SCAN single point (20 atoms, 32 k-points, spin-polarised): 26 s on 4 vCPUs (AMD EPYC).", "r²SCAN ΔSCF core-level binding energy from a ground state and a core-hole run (80 atoms, 2×2×2 k-mesh, spin-polarised): 3.3 min on 16 vCPUs (AMD EPYC).", "Together these used 39 vCPU-hours."]}}